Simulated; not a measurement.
{"formula": "Ni3Pt4Ga2", "space_group": "C2/m", "property": "electric field gradients and quadrupole couplings", "method": {"name": "r²SCAN", "program": "our DFT code", "known_error": "These runs use our DFT code's usual PAW data, as the ground state did."}, "notes": ["The gradients are for atoms at rest. Vzz is the tensor's principal value of largest size. A coupling is the size of eQVzz/h, for the isotope's tabulated quadrupole moment Q (Stone, IAEA, INDC(NDS)-0833, 2021). A site's number counts its element's sites in the structure's order.", "Spin–orbit coupling is left out, which can move the gradients at and beside Pt. In our tests it moved some heavy elements' by next to nothing, and Bi's in Bi₂Se₃ by over half.", "The gradients are those of the magnetic state, whose order, uneven filling of the orbitals or slight distortion can give a site a gradient or an asymmetry that the structure's symmetry forbids. Where it makes a site's atoms differ, the largest is given. An NQR line leaves out the hyperfine field of that order, which would split it.", "The remaining notes are on the crystal's structure and ground state.", "r²SCAN can give a metal moments that are too large, or that the real one lacks, and can choose the wrong order."], "caution": "Some of these results are doubtful; see the notes after them.", "structure": {"cell": {"a": 8.116, "b": 3.872, "c": 7.933, "beta": 103.79}, "sites": [["Ni", "2a", 0, 0, 0], ["Ni", "4i", 0.339, 0, 0.4579], ["Pt", "4i", 0.0091, 0, 0.3323], ["Pt", "4i", 0.3367, 0, 0.11], ["Ga", "4i", 0.3248, 0, 0.7693]], "relaxed_in": "r²SCAN", "starting_structure": "a calculated one from the Alexandria database"}, "values": {"sites": {"Ni1": {"Vzz_1e21_V_per_m2": -5.96, "asymmetry": 0.13, "isotope": "61Ni", "quadrupole_coupling_size_MHz": 23.4, "highest_NQR_line_MHz": 11.7}, "Ni2": {"Vzz_1e21_V_per_m2": -3.11, "asymmetry": 0.56, "isotope": "61Ni", "quadrupole_coupling_size_MHz": 12.2, "highest_NQR_line_MHz": 6.4}, "Pt1": {"Vzz_1e21_V_per_m2": -8.7, "asymmetry": 0.98}, "Pt2": {"Vzz_1e21_V_per_m2": 13.4, "asymmetry": 0.04, "Vzz_axis": "at 48° to its shortest bond (to Ni)"}, "Ga": {"Vzz_1e21_V_per_m2": -2.41, "asymmetry": 0.84, "isotope": "69Ga", "quadrupole_coupling_size_MHz": 9.96, "highest_NQR_line_MHz": 5.53}}}, "ground_state": {"method": "r²SCAN", "program": "our DFT code", "energy_above_hull_meV_per_atom": 52, "magnetic_order": "ferromagnetic", "kind_of_order_is_decided_in_this_method": false}, "notes_on_the_results": {"notes": ["By Löwdin's projections in our DFT code, Pt1's d orbitals hold 9.04 electrons, and dxy + dx²−y² − (dxz + dyz)/2 − dz² is +0.02, with z along the axis of Vzz; Pt2's d orbitals hold 9.04 electrons, and dxy + dx²−y² − (dxz + dyz)/2 − dz² is −0.07, with z along the axis of Vzz. These counts move charge from anions to cations, so they compare only between sites with like neighbours, and to about 0.03 electron. A positive imbalance makes Vzz more positive, but uneven p orbitals, which aren't counted, often outweigh it.", "The gradient at Pt1 and Pt2 is what is left of large parts that cancel.", "The gradient at Ni1 and Ni2 is less sure than the known error says. In our repeats of gradients over 0.3 × 10²¹ V/m² that passed our other checks, our DFT code's and VASP's sizes differed by over a quarter at 17 of 48 sites of Ni, against 4% of the sites of most other elements.", "At Ni1, Ni2 and Ga, a coarser mesh of k-points may change the gradient by up to a quarter, or by 0.04 × 10²¹ V/m² where it is small.", "We haven't compared a gradient at Pt1 and Pt2 with measurement, so the known error doesn't cover it.", "Where the asymmetry is near 1, Vzz's sign and axis say little.", "The remaining notes are on the crystal's structure and ground state.", "The magnetic order is undecided, since the lowest states are too close to rank with confidence."]}, "run_times": {"this_property": ["Our DFT code, r²SCAN single point with electric field gradients (9 atoms, 3,388 k-points, spin-polarised): 3.1 min on 16 vCPUs (Intel Xeon).", "Our DFT code, r²SCAN single point with electric field gradients on a coarser k-mesh as a check (9 atoms, 1,600 k-points, spin-polarised): 3.0 min on 16 vCPUs (Intel Xeon).", "Our DFT code, r²SCAN single point (9 atoms, 768 k-points, spin-polarised): 87 s on 16 vCPUs (AMD EPYC).", "Together these used 2.0 vCPU-hours."]}}